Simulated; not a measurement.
{"subject": "A step of wet etching: the Si–O bond of Si(C₆H₅)(OH)₂–OSiH₃, attacked in water by HF with H₃O⁺, with 3 further water molecules", "context": "The cluster is a free molecule that stands for one site of a low-k film or a silane's monolayer, with no lattice to hold it. The etchant is met in acidified HF. Clusters and etchants are crossed systematically, so this needn't be a workable etch, and one step's rate isn't a film's etch rate.", "cluster_smiles": "O[Si:1](O)(c1ccccc1)[O:2][SiH3]", "etchant_smiles": "[FH:3].[OH3+]", "numbered_atoms": "1 is the centre, 2 leaves it, and 3 or an atom like it attacks. Protons on N, O, S and halogens are free to move, so the names are of the starting forms.", "total_charge": 1, "method": {"search": "A learned potential (OrbMol-v2), with a correction for the solvent that we fitted to DFT, searched at random for the complexes, intermediates and saddles, with protons passing directly or by way of the other molecules. It kept only paths on which the named etchant breaks the named bond, though a water may bind the centre too, and which leave the cluster's other bonds whole. So an attack by another of the molecules, on another bond or on a capping group may be faster. Most of that search ran on a quicker network that we taught to copy the potential, which then refined the lowest. All structures are closed shells, so no path by way of radicals, or of the solid's own electrons and holes, was searched.", "structures_and_vibrations": "B3LYP-D4 in PySCF, in a C-PCM continuum of water with SMD's radii (but at least 2 Å for metals), then converged the lowest candidates, followed each saddle downhill to both its ends by relaxations in short steps, and gave the vibrations, by differences of its forces. Its basis is def2-SVP on H to F, and def2-TZVP on heavier atoms without the main groups' f functions, with diffuse functions on N, chalcogens and halogens. Every structure, vibration and energy here is from DFT or beyond. ", "energies": "Final energies are single points by PySCF, in the def2-TZVPD basis with density fitting, in SMD's continuum of water at 25 °C, with SMD18's radii for Br and I and at least 2 Å for each metal. Elements past Kr have def2's scalar-relativistic core potentials, and there is no other relativity, no spin–orbit coupling and no counterpoise correction. The second continuum is C-PCM, with 1.2 times the van der Waals radii (1.32 Å for H, and at least 2.4 Å for metals) and no surface tensions. The values in a vacuum are on the same structures. There most ions with two or more negative charges don't bind their last electrons, which only the basis holds in. CCSD(T) is a composite estimate of its basis limit in a vacuum, with ωB97M-V's solvation energy added: Hartree–Fock in quadruple zeta, MP2's correlation extrapolated from triple and quadruple zeta (both by PySCF), and Psi4's DLPNO-CCSD(T) less its local MP2 in triple zeta, with its normal cut-offs, but for a tight one on pairs and looser ones on triples. The bases are jun-cc-pV(n+d)Z for H, B to F and Al to Cl, cc-pwCVnZ for the d block, and aug-cc-pwCVnZ less its highest diffuse shell for the heavier p block, with core potentials from Cu on. The d block's outer cores and the heavier p block's d shells are correlated, and other cores are frozen. On 14 small reactions of ours, the local approximation was 0.014 eV (0.6% of their mean size) from canonical CCSD(T) on average, and at most 0.04 eV (3%), and bound every complex a little too weakly.", "charges_and_bond_orders": "Charges, Wiberg's bond orders (both in intrinsic atomic orbitals) and frontier levels are ωB97M-V's in SMD. Atoms are numbered by their lines in that point's own structure, and angles are in degrees.", "free_energies": "A free energy adds to each method's energy the zero-point and thermal terms of a rigid rotor and harmonic oscillator, with Grimme's free-rotor entropy for soft modes, at 1 mol/L. Each state is the lowest arrangement that was found for it, with no symmetry number or entropy of conformers, so values are for one bond. Changes of conformer and of hydrogen bonds, the moves of protons away from an intermediate's centre or within the reactants' and products' complexes, and a metal's uptake of water are all taken to be fast.", "barriers_and_rates": "The barrier is the largest rise in free energy along the path, from the separate reactants, their complex, or any intermediate that is reached before that rise's top. B3LYP-D4, with estimated thermal terms, judges which minima off the path are so reached. But where such a minimum seemed deep enough to raise the barrier, and its way in lay within about 30 kJ/mol of that top, ωB97M-V at 25 °C settles it for all methods. Every method's barrier is along the path that is lowest by ωB97M-V, which needn't be its own lowest. Rates are Eyring's, with no tunnelling or recrossing. The continuum is that of pure water at 25 °C at every temperature, which is a rough stand-in for a hot or concentrated bath, and its own entropy is counted in the energy. Bringing molecules together costs a gas's entropy here, so a barrier from the separate reactants probably grows too fast with temperature, by roughly 15 kJ/mol in 100 K, and these rates give no reliable activation energy."}, "known_errors": "These calculations missed their check against measurements, in every method. On 31 measured rates of molecules in water, ωB97M-V's barriers are 13 kJ/mol (17%) off on average, which is over a hundredfold in rate. It orders 49 of 53 clearly different pairs of molecules' rates rightly, but its differences are about as far off as the measured ones are large. Against 19 etch rates of Si, Ge and their compounds, each taken as one site's barrier, it's 27 kJ/mol (30%) off, and orders only 16 of 21 clear pairs rightly, so it doesn't predict selectivities. Its 22 activation energies are 30 kJ/mol (51%) too low on average. No molecule tested an oxidation, fluoride's attack on Si, or any bond of Si or Ge but Si–O, and nothing tested HfO₂, ZrO₂, a low-k film or any III–V compound but AlN. For Si–O bonds, ωB97M-V's barriers are 13 kJ/mol (19%) too high on average for four methylsiloxanes with H₃O⁺ and OH⁻, but 30 (30%) too low against six etch rates of silica. In our own tests, three new searches in place of the one, with an earlier and less thorough way of following them up, moved 102 barriers by 4 kJ/mol (6%) on average, 13 of them by over 10, and by at most 26. Converging and vibrating the structures again in a triple-zeta basis on every atom moved 21 smaller cases' barriers by 1.2 kJ/mol (1.4%) on average, and by at most 4. The forces leave out the grid's response. Adding it, on a finer grid, moved 34 structures' free energies by 0.3 kJ/mol on average (0.4% of a typical barrier), and by at most 3.", "separate_reactants": {"about": "The zero of every level is the cluster alone at 1 mol/L, and the etchant together with its waters at 1 mol/L, each in the continuum. That leaves out the coming together of HF and H₃O⁺ from a dilute bath, whose free energy is +21 kJ/mol by ωB97M-V at 1 mol/L, from three waters round each.", "cluster": {"centre": "Si2", "centre's_charge": 1.84, "centre's_neighbours": [{"atoms": "Si2–O4", "group": "O(Si), which leaves", "length_ang": 1.632, "bond_order": 0.72, "charge": -1.02, "hydrogen_bonds_accepted": 0}, {"atoms": "Si2–O1", "group": "OH", "length_ang": 1.642, "bond_order": 0.77, "charge": -0.91, "hydrogen_bonds_accepted": 0, "angle_from_the_leaving_atom": 111}, {"atoms": "Si2–O3", "group": "OH", "length_ang": 1.648, "bond_order": 0.75, "charge": -0.91, "hydrogen_bonds_accepted": 0, "angle_from_the_leaving_atom": 103}, {"atoms": "Si2–C6", "group": "C(C)(C)", "length_ang": 1.848, "bond_order": 0.75, "charge": -0.46, "angle_from_the_leaving_atom": 111}], "highest_filled_eV": -9.468, "lowest_empty_eV": 0.739}, "etchant_with_its_waters": {"molecules": "HF + H₃O⁺ + 3 H₂O", "highest_filled_eV": -12.274, "imaginary_modes_counted_as_real_per_cm": ["30i"]}}, "mechanism": "associative: the centre takes a new group, and the bond breaks afterwards", "lowest_path_found": [{"point": "the reactants' complex", "molecules": "Si₂C₆H₁₀O₃ + F⁻ + 2 H₃O⁺ + 2 H₂O", "free_energy_at_25_C_kJ_per_mol": {"ωB97M-V": 18.5, "PBE0-D3(BJ)": 11.6, "r²SCAN-D4": 14.1, "LC-ωPBE-D3(BJ)": 16.7, "ωB97M-V in C-PCM": 19.9}, "energy_without_thermal_terms_by_ωB97M-V_kJ_per_mol": -50.1, "centre": "Si2", "centre's_charge": 1.84, "centre's_neighbours": [{"atoms": "Si2–O10", "group": "O(Si), which leaves", "length_ang": 1.621, "bond_order": 0.76, "charge": -1.0, "hydrogen_bonds_accepted": 0}, {"atoms": "Si2–O1", "group": "OH", "length_ang": 1.654, "bond_order": 0.72, "charge": -0.86, "hydrogen_bonds_accepted": 1, "angle_from_the_leaving_atom": 108}, {"atoms": "Si2–O3", "group": "OH", "length_ang": 1.654, "bond_order": 0.72, "charge": -0.86, "hydrogen_bonds_accepted": 1, "angle_from_the_leaving_atom": 108}, {"atoms": "Si2–C4", "group": "C(C)(C)", "length_ang": 1.84, "bond_order": 0.78, "charge": -0.46, "angle_from_the_leaving_atom": 115}]}, {"point": "saddle 1", "what": "Between the two ends of its descents, Si2–F12 forms, H27 moves from F12 to O16 and H31 moves from O14 to O3.", "unstable_mode_per_cm": "164i", "that_mode_mostly_changes": ["Si2–F12", "F12–H27"], "free_energy_at_25_C_kJ_per_mol": {"ωB97M-V": 53.4, "PBE0-D3(BJ)": 56.5, "r²SCAN-D4": 50.2, "LC-ωPBE-D3(BJ)": 54.6, "ωB97M-V in C-PCM": 63.8}, "energy_without_thermal_terms_by_ωB97M-V_kJ_per_mol": -13.3, "centre": "Si2", "centre's_charge": 1.81, "centre's_neighbours": [{"atoms": "Si2–O10", "group": "O(Si), which leaves", "length_ang": 1.64, "bond_order": 0.74, "charge": -1.0, "hydrogen_bonds_accepted": 0}, {"atoms": "Si2–O1", "group": "OH", "length_ang": 1.662, "bond_order": 0.73, "charge": -0.87, "hydrogen_bonds_accepted": 1, "angle_from_the_leaving_atom": 122}, {"atoms": "Si2–O3", "group": "OH", "length_ang": 1.734, "bond_order": 0.57, "charge": -0.84, "hydrogen_bonds_accepted": 1, "angle_from_the_leaving_atom": 96}, {"atoms": "Si2–C4", "group": "C(C)(C)", "length_ang": 1.858, "bond_order": 0.73, "charge": -0.44, "angle_from_the_leaving_atom": 117}, {"atoms": "Si2–F12", "group": "F", "length_ang": 2.131, "bond_order": 0.23, "charge": -0.61, "hydrogen_bonds_accepted": 1, "angle_from_the_leaving_atom": 83}], "other_changing_bonds": [{"atoms": "O3–H31", "length_ang": 1.417, "bond_order": 0.25}, {"atoms": "F12–H27", "length_ang": 1.309, "bond_order": 0.27}, {"atoms": "O14–H31", "length_ang": 1.069, "bond_order": 0.58}, {"atoms": "O16–H27", "length_ang": 1.08, "bond_order": 0.56}], "other_imaginary_modes_counted_as_real_per_cm": ["7i"]}, {"point": "intermediate 1", "what": "an adduct", "molecules": "Si₂C₆H₁₁O₃F + H₃O⁺ + 3 H₂O", "free_energy_at_25_C_kJ_per_mol": {"ωB97M-V": 19.9, "PBE0-D3(BJ)": 27.9, "r²SCAN-D4": 25.2, "LC-ωPBE-D3(BJ)": 26.6, "ωB97M-V in C-PCM": 21.7}, "energy_without_thermal_terms_by_ωB97M-V_kJ_per_mol": -58.2, "centre": "Si2", "centre's_charge": 1.83, "centre's_neighbours": [{"atoms": "Si2–O10", "group": "O(Si), which leaves", "length_ang": 1.649, "bond_order": 0.72, "charge": -1.01, "hydrogen_bonds_accepted": 0}, {"atoms": "Si2–O1", "group": "OH₂", "length_ang": 1.963, "bond_order": 0.36, "charge": -0.7, "hydrogen_bonds_accepted": 0, "angle_from_the_leaving_atom": 85}, {"atoms": "Si2–O3", "group": "OH", "length_ang": 1.685, "bond_order": 0.68, "charge": -0.84, "hydrogen_bonds_accepted": 1, "angle_from_the_leaving_atom": 118}, {"atoms": "Si2–C4", "group": "C(C)(C)", "length_ang": 1.861, "bond_order": 0.74, "charge": -0.43, "angle_from_the_leaving_atom": 121}, {"atoms": "Si2–F12", "group": "F", "length_ang": 1.706, "bond_order": 0.51, "charge": -0.63, "hydrogen_bonds_accepted": 0, "angle_from_the_leaving_atom": 94}]}, {"point": "saddle 2", "what": "Between the two ends of its descents, H27 moves from O14 to O10.", "unstable_mode_per_cm": "464i", "that_mode_mostly_changes": ["O10–H27", "O14–H27"], "free_energy_at_25_C_kJ_per_mol": {"ωB97M-V": 40.4, "PBE0-D3(BJ)": 44.9, "r²SCAN-D4": 40.0, "LC-ωPBE-D3(BJ)": 40.8, "ωB97M-V in C-PCM": 43.0}, "energy_without_thermal_terms_by_ωB97M-V_kJ_per_mol": -25.3, "centre": "Si2", "centre's_charge": 1.83, "centre's_neighbours": [{"atoms": "Si2–O10", "group": "O(Si), which leaves", "length_ang": 1.837, "bond_order": 0.45, "charge": -0.93, "hydrogen_bonds_accepted": 1}, {"atoms": "Si2–O1", "group": "OH", "length_ang": 1.664, "bond_order": 0.74, "charge": -0.88, "hydrogen_bonds_accepted": 0, "angle_from_the_leaving_atom": 87}, {"atoms": "Si2–O3", "group": "OH₂", "length_ang": 1.741, "bond_order": 0.56, "charge": -0.72, "hydrogen_bonds_accepted": 0, "angle_from_the_leaving_atom": 86}, {"atoms": "Si2–C4", "group": "C(C)(C)", "length_ang": 1.862, "bond_order": 0.73, "charge": -0.43, "angle_from_the_leaving_atom": 92}, {"atoms": "Si2–F12", "group": "F", "length_ang": 1.707, "bond_order": 0.51, "charge": -0.64, "hydrogen_bonds_accepted": 0, "angle_from_the_leaving_atom": 172}], "other_changing_bonds": [{"atoms": "O10–H27", "length_ang": 1.242, "bond_order": 0.38}, {"atoms": "O14–H27", "length_ang": 1.177, "bond_order": 0.45}]}, {"point": "intermediate 2", "what": "an adduct", "molecules": "Si₂C₆H₁₂O₃F⁺ + 4 H₂O", "free_energy_at_25_C_kJ_per_mol": {"ωB97M-V": 34.7, "PBE0-D3(BJ)": 42.6, "r²SCAN-D4": 38.8, "LC-ωPBE-D3(BJ)": 37.9, "ωB97M-V in C-PCM": 28.6}, "energy_without_thermal_terms_by_ωB97M-V_kJ_per_mol": -30.3, "centre": "Si2", "centre's_charge": 1.84, "centre's_neighbours": [{"atoms": "Si2–O10", "group": "OH(Si), which leaves", "length_ang": 1.915, "bond_order": 0.38, "charge": -0.85, "hydrogen_bonds_accepted": 0}, {"atoms": "Si2–O1", "group": "OH", "length_ang": 1.656, "bond_order": 0.75, "charge": -0.88, "hydrogen_bonds_accepted": 0, "angle_from_the_leaving_atom": 84}, {"atoms": "Si2–O3", "group": "OH₂", "length_ang": 1.723, "bond_order": 0.58, "charge": -0.73, "hydrogen_bonds_accepted": 0, "angle_from_the_leaving_atom": 85}, {"atoms": "Si2–C4", "group": "C(C)(C)", "length_ang": 1.858, "bond_order": 0.75, "charge": -0.44, "angle_from_the_leaving_atom": 90}, {"atoms": "Si2–F12", "group": "F", "length_ang": 1.686, "bond_order": 0.53, "charge": -0.63, "hydrogen_bonds_accepted": 0, "angle_from_the_leaving_atom": 172}], "imaginary_modes_counted_as_real_per_cm": ["57i", "6i"]}, {"point": "saddle 3", "what": "Between the two ends of its descents, H33 moves from O3 to O13.", "unstable_mode_per_cm": "430i", "that_mode_mostly_changes": ["O3–H33", "O13–H33"], "free_energy_at_25_C_kJ_per_mol": {"ωB97M-V": 38.3, "PBE0-D3(BJ)": 45.1, "r²SCAN-D4": 40.1, "LC-ωPBE-D3(BJ)": 41.6, "ωB97M-V in C-PCM": 37.9}, "energy_without_thermal_terms_by_ωB97M-V_kJ_per_mol": -26.6, "centre": "Si2", "centre's_charge": 1.83, "centre's_neighbours": [{"atoms": "Si2–O10", "group": "OH(Si), which leaves", "length_ang": 1.968, "bond_order": 0.34, "charge": -0.85, "hydrogen_bonds_accepted": 0}, {"atoms": "Si2–O1", "group": "OH", "length_ang": 1.659, "bond_order": 0.74, "charge": -0.88, "hydrogen_bonds_accepted": 0, "angle_from_the_leaving_atom": 82}, {"atoms": "Si2–O3", "group": "OH", "length_ang": 1.7, "bond_order": 0.62, "charge": -0.79, "hydrogen_bonds_accepted": 1, "angle_from_the_leaving_atom": 85}, {"atoms": "Si2–C4", "group": "C(C)(C)", "length_ang": 1.86, "bond_order": 0.74, "charge": -0.44, "angle_from_the_leaving_atom": 90}, {"atoms": "Si2–F12", "group": "F", "length_ang": 1.688, "bond_order": 0.53, "charge": -0.63, "hydrogen_bonds_accepted": 0, "angle_from_the_leaving_atom": 173}], "other_changing_bonds": [{"atoms": "O3–H33", "length_ang": 1.216, "bond_order": 0.4}, {"atoms": "O13–H33", "length_ang": 1.194, "bond_order": 0.43}], "other_imaginary_modes_counted_as_real_per_cm": ["65i"]}, {"point": "intermediate 3", "what": "an adduct", "molecules": "Si₂C₆H₁₁O₃F + H₃O⁺ + 3 H₂O", "free_energy_at_25_C_kJ_per_mol": {"ωB97M-V": 33.9, "PBE0-D3(BJ)": 41.2, "r²SCAN-D4": 38.9, "LC-ωPBE-D3(BJ)": 40.2, "ωB97M-V in C-PCM": 37.6}, "energy_without_thermal_terms_by_ωB97M-V_kJ_per_mol": -48.7, "centre": "Si2", "centre's_charge": 1.83, "centre's_neighbours": [{"atoms": "Si2–O10", "group": "OH(Si), which leaves", "length_ang": 1.994, "bond_order": 0.32, "charge": -0.84, "hydrogen_bonds_accepted": 0}, {"atoms": "Si2–O1", "group": "OH", "length_ang": 1.66, "bond_order": 0.73, "charge": -0.88, "hydrogen_bonds_accepted": 0, "angle_from_the_leaving_atom": 81}, {"atoms": "Si2–O3", "group": "OH", "length_ang": 1.688, "bond_order": 0.67, "charge": -0.85, "hydrogen_bonds_accepted": 1, "angle_from_the_leaving_atom": 85}, {"atoms": "Si2–C4", "group": "C(C)(C)", "length_ang": 1.864, "bond_order": 0.74, "charge": -0.44, "angle_from_the_leaving_atom": 90}, {"atoms": "Si2–F12", "group": "F", "length_ang": 1.691, "bond_order": 0.53, "charge": -0.63, "hydrogen_bonds_accepted": 0, "angle_from_the_leaving_atom": 174}]}, {"point": "saddle 4", "what": "Between the two ends of its descents, Si2–O10 breaks.", "unstable_mode_per_cm": "130i", "that_mode_mostly_changes": ["Si2–O10"], "free_energy_at_25_C_kJ_per_mol": {"ωB97M-V": 33.5, "PBE0-D3(BJ)": 42.0, "r²SCAN-D4": 39.1, "LC-ωPBE-D3(BJ)": 42.8, "ωB97M-V in C-PCM": 35.2}, "energy_without_thermal_terms_by_ωB97M-V_kJ_per_mol": -43.5, "note": "By ωB97M-V, with the thermal terms, it lies under a neighbouring minimum, and so is no barrier from that side.", "centre": "Si2", "centre's_charge": 1.86, "centre's_neighbours": [{"atoms": "Si2–O10", "group": "OH(Si), which leaves", "length_ang": 2.327, "bond_order": 0.18, "charge": -0.87, "hydrogen_bonds_accepted": 0}, {"atoms": "Si2–O1", "group": "OH", "length_ang": 1.644, "bond_order": 0.76, "charge": -0.88, "hydrogen_bonds_accepted": 0, "angle_from_the_leaving_atom": 76}, {"atoms": "Si2–O3", "group": "OH", "length_ang": 1.669, "bond_order": 0.69, "charge": -0.85, "hydrogen_bonds_accepted": 1, "angle_from_the_leaving_atom": 80}, {"atoms": "Si2–C4", "group": "C(C)(C)", "length_ang": 1.85, "bond_order": 0.76, "charge": -0.44, "angle_from_the_leaving_atom": 85}, {"atoms": "Si2–F12", "group": "F", "length_ang": 1.656, "bond_order": 0.58, "charge": -0.61, "hydrogen_bonds_accepted": 0, "angle_from_the_leaving_atom": 174}]}, {"point": "the products' complex", "molecules": "SiC₆H₇O₂F + SiH₄O + H₃O⁺ + 3 H₂O", "free_energy_at_25_C_kJ_per_mol": {"ωB97M-V": 3.7, "PBE0-D3(BJ)": 1.5, "r²SCAN-D4": 2.5, "LC-ωPBE-D3(BJ)": 8.4, "ωB97M-V in C-PCM": 6.6}, "energy_without_thermal_terms_by_ωB97M-V_kJ_per_mol": -68.2, "centre": "Si2", "centre's_charge": 1.91, "centre's_neighbours": [{"atoms": "Si2–O10", "group": "OH(Si), which leaves", "length_ang": 3.758, "bond_order": 0, "charge": -0.87, "hydrogen_bonds_accepted": 2}, {"atoms": "Si2–O1", "group": "OH", "length_ang": 1.616, "bond_order": 0.81, "charge": -0.91, "hydrogen_bonds_accepted": 0}, {"atoms": "Si2–O3", "group": "OH", "length_ang": 1.651, "bond_order": 0.71, "charge": -0.87, "hydrogen_bonds_accepted": 1}, {"atoms": "Si2–C4", "group": "C(C)(C)", "length_ang": 1.841, "bond_order": 0.76, "charge": -0.48}, {"atoms": "Si2–F12", "group": "F", "length_ang": 1.616, "bond_order": 0.63, "charge": -0.58, "hydrogen_bonds_accepted": 0}]}], "barrier": {"at_25_C_kJ_per_mol": {"ωB97M-V": 53.4, "PBE0-D3(BJ)": 56.5, "r²SCAN-D4": 50.2, "LC-ωPBE-D3(BJ)": 54.6, "ωB97M-V in C-PCM": 63.8}, "range_over_the_methods_kJ_per_mol": 13.6, "that_range_as_percent_of_ωB97M-V's_barrier": 25, "by_ωB97M-V_it_runs": "from the separate reactants to saddle 1", "its_parts_by_ωB97M-V_kJ_per_mol": {"energy_in_a_vacuum": -67.8, "the_continuum": 54.5, "zero_point_energy": 11.3, "thermal_enthalpy": -0.8, "minus_T_times_entropy": 56.2}, "the_same_rise_by_the_structures'_B3LYP-D4_kJ_per_mol": 63.9}, "rates": [{"celsius": 25, "barrier_by_ωB97M-V_kJ_per_mol": 53.4, "log10_of_the_rate_per_second_with_1_mol_per_L_of_etchant_with_its_parts_together": {"ωB97M-V": 3.4, "PBE0-D3(BJ)": 2.9, "r²SCAN-D4": 4.0, "LC-ωPBE-D3(BJ)": 3.2, "ωB97M-V in C-PCM": 1.6}}, {"celsius": 80, "barrier_by_ωB97M-V_kJ_per_mol": 64.1, "log10_of_the_rate_per_second_with_1_mol_per_L_of_etchant_with_its_parts_together": {"ωB97M-V": 3.4, "PBE0-D3(BJ)": 2.9, "r²SCAN-D4": 3.9, "LC-ωPBE-D3(BJ)": 3.2, "ωB97M-V in C-PCM": 1.9}}], "another_path": {"mechanism": "associative: the centre takes a new group, and the bond breaks afterwards", "points": ["the reactants' complex", {"point": "saddle 5", "what": "Between the two ends of its descents, Si2–F12 forms, H28 moves from O13 to O14 and H31 moves from F12 to O16.", "unstable_mode_per_cm": "159i", "that_mode_mostly_changes": ["Si2–F12", "F12–H31"], "free_energy_at_25_C_kJ_per_mol": {"ωB97M-V": 62.5, "PBE0-D3(BJ)": 65.8, "r²SCAN-D4": 60.0, "LC-ωPBE-D3(BJ)": 63.8, "ωB97M-V in C-PCM": 73.2}, "energy_without_thermal_terms_by_ωB97M-V_kJ_per_mol": -8.3, "centre": "Si2", "centre's_charge": 1.8, "centre's_neighbours": [{"atoms": "Si2–O10", "group": "O(Si), which leaves", "length_ang": 1.717, "bond_order": 0.58, "charge": -0.99, "hydrogen_bonds_accepted": 1}, {"atoms": "Si2–O1", "group": "OH", "length_ang": 1.65, "bond_order": 0.76, "charge": -0.89, "hydrogen_bonds_accepted": 0, "angle_from_the_leaving_atom": 96}, {"atoms": "Si2–O3", "group": "OH", "length_ang": 1.667, "bond_order": 0.71, "charge": -0.87, "hydrogen_bonds_accepted": 1, "angle_from_the_leaving_atom": 96}, {"atoms": "Si2–C4", "group": "C(C)(C)", "length_ang": 1.856, "bond_order": 0.73, "charge": -0.43, "angle_from_the_leaving_atom": 99}, {"atoms": "Si2–F12", "group": "F", "length_ang": 2.157, "bond_order": 0.23, "charge": -0.62, "hydrogen_bonds_accepted": 1, "angle_from_the_leaving_atom": 174}], "other_changing_bonds": [{"atoms": "F12–H31", "length_ang": 1.286, "bond_order": 0.28}, {"atoms": "O13–H28", "length_ang": 1.397, "bond_order": 0.27}, {"atoms": "O14–H28", "length_ang": 1.081, "bond_order": 0.56}, {"atoms": "O16–H31", "length_ang": 1.092, "bond_order": 0.54}]}, {"point": "intermediate 4", "what": "an adduct", "molecules": "Si₂C₆H₁₀O₃F⁻ + 2 H₃O⁺ + 2 H₂O", "free_energy_at_25_C_kJ_per_mol": {"ωB97M-V": 54.5, "PBE0-D3(BJ)": 59.0, "r²SCAN-D4": 53.2, "LC-ωPBE-D3(BJ)": 57.6, "ωB97M-V in C-PCM": 68.0}, "energy_without_thermal_terms_by_ωB97M-V_kJ_per_mol": -26.6, "centre": "Si2", "centre's_charge": 1.81, "centre's_neighbours": [{"atoms": "Si2–O10", "group": "O(Si), which leaves", "length_ang": 1.792, "bond_order": 0.49, "charge": -0.98, "hydrogen_bonds_accepted": 1}, {"atoms": "Si2–O1", "group": "OH", "length_ang": 1.677, "bond_order": 0.73, "charge": -0.89, "hydrogen_bonds_accepted": 0, "angle_from_the_leaving_atom": 88}, {"atoms": "Si2–O3", "group": "OH", "length_ang": 1.734, "bond_order": 0.6, "charge": -0.8, "hydrogen_bonds_accepted": 2, "angle_from_the_leaving_atom": 87}, {"atoms": "Si2–C4", "group": "C(C)(C)", "length_ang": 1.877, "bond_order": 0.73, "charge": -0.43, "angle_from_the_leaving_atom": 94}, {"atoms": "Si2–F12", "group": "F", "length_ang": 1.737, "bond_order": 0.48, "charge": -0.65, "hydrogen_bonds_accepted": 0, "angle_from_the_leaving_atom": 172}]}, {"point": "saddle 6", "what": "Between the two ends of its descents, H27 moves from O14 to O10.", "unstable_mode_per_cm": "566i", "that_mode_mostly_changes": ["O14–H27", "O10–H27"], "free_energy_at_25_C_kJ_per_mol": {"ωB97M-V": 47.6, "PBE0-D3(BJ)": 51.9, "r²SCAN-D4": 46.0, "LC-ωPBE-D3(BJ)": 50.0, "ωB97M-V in C-PCM": 56.8}, "energy_without_thermal_terms_by_ωB97M-V_kJ_per_mol": -24.4, "note": "By ωB97M-V, with the thermal terms, it lies under a neighbouring minimum, and so is no barrier from that side.", "centre": "Si2", "centre's_charge": 1.82, "centre's_neighbours": [{"atoms": "Si2–O10", "group": "OH(Si), which leaves", "length_ang": 1.857, "bond_order": 0.42, "charge": -0.91, "hydrogen_bonds_accepted": 0}, {"atoms": "Si2–O1", "group": "OH", "length_ang": 1.669, "bond_order": 0.73, "charge": -0.88, "hydrogen_bonds_accepted": 0, "angle_from_the_leaving_atom": 85}, {"atoms": "Si2–O3", "group": "OH", "length_ang": 1.718, "bond_order": 0.62, "charge": -0.81, "hydrogen_bonds_accepted": 2, "angle_from_the_leaving_atom": 86}, {"atoms": "Si2–C4", "group": "C(C)(C)", "length_ang": 1.871, "bond_order": 0.73, "charge": -0.44, "angle_from_the_leaving_atom": 92}, {"atoms": "Si2–F12", "group": "F", "length_ang": 1.716, "bond_order": 0.5, "charge": -0.64, "hydrogen_bonds_accepted": 0, "angle_from_the_leaving_atom": 172}], "other_changing_bonds": [{"atoms": "O10–H27", "length_ang": 1.197, "bond_order": 0.42}, {"atoms": "O14–H27", "length_ang": 1.223, "bond_order": 0.41}]}, "intermediate 3", "saddle 4", "the products' complex"], "barrier_at_25_C_kJ_per_mol": {"ωB97M-V": 62.5, "PBE0-D3(BJ)": 65.8, "r²SCAN-D4": 60.0, "LC-ωPBE-D3(BJ)": 63.8, "ωB97M-V in C-PCM": 73.2}}, "net_reaction": {"about": "That bond's reaction with the neutral reagent, between separate molecules in the continuum with no explicit water, each at 1 mol/L but for water, which is pure. Against eight measured equilibria, ωB97M-V's net reactions are 28 kJ/mol (109%) too favourable for the four in which HF replaces a borate's OH, and 6 (47%) off on average for the rest. Against the NBS tables (Wagman et al., J. Phys. Chem. Ref. Data 11, Suppl. 2, 1982), ωB97M-V in SMD hydrates a lone HF 14 kJ/mol (43%) too weakly, and a water 4 kJ/mol (16%) too strongly, which by itself makes the side with HF too high.", "smiles": "F + O[Si](O)(O[SiH3])c1ccccc1 >> O[SiH3] + O[Si](O)(F)c1ccccc1", "free_energy_at_25_C_kJ_per_mol": {"ωB97M-V": -29.3, "PBE0-D3(BJ)": -26.8, "r²SCAN-D4": -31.9, "LC-ωPBE-D3(BJ)": -25.0, "CCSD(T)": -27.3, "ωB97M-V in C-PCM": -26.1}, "energy_without_thermal_terms_by_ωB97M-V_kJ_per_mol": -24.1}, "other_saddles_or_held_points": {"about": "These are the structures' own B3LYP-D4 energies, with no thermal terms, above the reactants' complex. None is on the paths above.", "list": [{"between": ["intermediate 4", "intermediate 1"], "is_a_saddle": true, "energy_kJ_per_mol": 50.9, "changing_bonds_ang": ["O–H 1.23", "O–H 1.19"]}]}, "starts_in_the_search": 6531, "series": ["Si(OH)₂R–OSiH₃, in which what changes is the group R on the centre", "Si(C₆H₅)(OH)₂–OSiH₃ with each etchant"], "structures_ang": {"the separate cluster": ["O -2.459 1.404 0.023", "Si -1.330 0.596 0.899", "O -1.122 1.272 2.387", "O -1.828 -0.916 1.258", "Si -1.733 -2.525 0.921", "C 0.217 0.562 -0.112", "C 0.314 1.187 -1.370", "C 1.500 1.130 -2.109", "C 2.609 0.443 -1.602", "C 2.530 -0.185 -0.354", "C 1.345 -0.126 0.383", "H -3.329 1.577 0.413", "H -0.831 2.196 2.429", "H -3.106 -3.080 0.894", "H -1.080 -2.733 -0.394", "H -0.943 -3.199 1.979", "H -0.545 1.724 -1.779", "H 1.559 1.621 -3.084", "H 3.536 0.398 -2.180", "H 3.395 -0.722 0.045", "H 1.301 -0.623 1.356"], "the reactants' complex": ["O -1.016 -1.330 1.727", "Si 0.566 -1.089 1.312", "O 1.035 -2.171 0.152", "C 0.697 0.583 0.557", "C -0.230 1.595 0.872", "C -0.118 2.870 0.309", "C 0.925 3.153 -0.578", "C 1.863 2.161 -0.895", "C 1.750 0.887 -0.331", "O 1.477 -1.325 2.633", "Si 2.516 -0.773 3.791", "F -2.327 -2.856 -1.750", "O -0.435 0.499 -2.790", "O -2.970 -1.201 -0.076", "O -2.764 0.977 -1.383", "O -0.135 -2.070 -2.249", "H -1.242 -1.912 2.471", "H 1.256 -3.084 0.400", "H -1.054 1.385 1.558", "H -0.849 3.642 0.561", "H 1.012 4.148 -1.022", "H 2.682 2.382 -1.584", "H 2.485 0.122 -0.593", "H 2.775 0.670 3.578", "H 3.781 -1.536 3.694", "H 1.897 -0.987 5.119", "H -2.727 -1.937 -0.782", "H 0.298 1.015 -2.410", "H -0.454 0.730 -3.733", "H -1.142 -2.447 -2.045", "H -2.891 -0.291 -0.560", "H -2.263 -1.232 0.634", "H -1.929 0.884 -1.902", "H -2.625 1.751 -0.814", "H 0.368 -2.119 -1.386", "H -0.214 -1.094 -2.486"], "saddle 1": ["O -1.722 -1.966 -0.684", "Si -1.341 -0.697 0.320", "O -1.267 -1.716 1.721", "C 0.405 -0.064 0.268", "C 0.877 0.763 1.305", "C 2.196 1.233 1.308", "C 3.069 0.873 0.274", "C 2.618 0.042 -0.757", "C 1.298 -0.421 -0.758", "O -2.481 0.328 0.902", "Si -3.148 1.777 0.474", "F -1.640 0.388 -1.489", "O 0.752 3.506 -0.682", "O 0.425 -3.529 1.797", "O -0.046 -4.173 -0.596", "O -0.199 1.999 -2.505", "H -1.860 -1.687 -1.603", "H -1.396 -1.269 2.571", "H 0.209 1.054 2.121", "H 2.543 1.877 2.120", "H 4.098 1.240 0.273", "H 3.295 -0.244 -1.566", "H 0.959 -1.061 -1.576", "H -4.126 1.623 -0.628", "H -2.110 2.766 0.104", "H -3.864 2.267 1.678", "H -0.832 1.259 -2.039", "H 0.194 2.608 -1.768", "H 1.318 -3.158 1.919", "H 1.102 2.928 0.020", "H -0.278 -2.724 1.837", "H 0.351 -3.871 0.814", "H -0.659 -3.417 -0.770", "H 0.692 -4.059 -1.216", "H 0.549 1.537 -2.924", "H 0.018 3.988 -0.266"], "intermediate 1": ["O -0.657 -0.869 -0.168", "Si -0.214 0.800 -1.102", "O 1.206 0.025 -1.575", "C -0.268 1.631 0.563", "C 0.909 2.164 1.122", "C 0.899 2.752 2.392", "C -0.296 2.832 3.116", "C -1.477 2.320 2.568", "C -1.459 1.717 1.306", "O -1.588 0.516 -1.967", "Si -2.410 1.263 -3.185", "F 0.203 2.207 -1.973", "O 0.814 -1.234 2.058", "O 1.851 -2.447 -1.517", "O 2.728 -2.770 0.836", "O -0.665 -3.223 -1.577", "H -0.739 -1.708 -0.687", "H 1.780 0.557 -2.148", "H 1.850 2.112 0.568", "H 1.824 3.150 2.815", "H -0.306 3.295 4.107", "H -2.413 2.384 3.128", "H -2.387 1.306 0.899", "H -1.591 1.319 -4.421", "H -3.627 0.459 -3.443", "H -2.804 2.637 -2.793", "H 2.222 -2.635 -0.562", "H 1.098 -0.342 2.321", "H 0.337 -1.588 2.826", "H -0.127 -1.062 0.652", "H 0.955 -2.896 -1.585", "H 1.632 -1.445 -1.549", "H 2.691 -3.686 1.156", "H 2.081 -2.265 1.387", "H -0.959 -4.026 -1.116", "H -1.093 -3.247 -2.449"], "saddle 2": ["O 2.531 0.770 1.708", "Si 0.969 0.662 1.144", "O 0.241 2.007 0.311", "C -0.053 -0.894 1.214", "C -1.458 -0.818 1.209", "C -2.241 -1.977 1.196", "C -1.629 -3.235 1.204", "C -0.233 -3.329 1.226", "C 0.546 -2.167 1.225", "O 1.698 0.203 -0.479", "Si 3.228 0.601 -1.035", "F 0.325 1.326 2.578", "O -0.343 2.156 -2.130", "O 0.444 -1.239 -1.961", "O -1.353 3.677 1.435", "O -1.919 -0.121 -2.193", "H 2.618 1.124 2.605", "H 0.394 2.017 -2.745", "H -1.953 0.157 1.204", "H -3.331 -1.898 1.180", "H -2.239 -4.142 1.196", "H 0.250 -4.309 1.240", "H 1.636 -2.258 1.222", "H 3.503 2.035 -0.799", "H 4.270 -0.243 -0.413", "H 3.195 0.335 -2.493", "H 1.033 -0.535 -1.224", "H -0.951 1.393 -2.269", "H -2.187 3.259 1.705", "H -0.391 2.651 0.791", "H 0.370 -2.117 -1.546", "H -0.493 -0.885 -2.061", "H 0.077 2.046 -0.718", "H -1.612 4.369 0.805", "H -2.459 -0.240 -1.394", "H -2.486 -0.379 -2.937"], "intermediate 2": ["O 1.616 1.042 2.341", "Si 0.288 0.688 1.416", "O -0.232 1.824 0.231", "C -0.478 -1.003 1.338", "C -1.843 -1.147 1.023", "C -2.427 -2.414 0.926", "C -1.658 -3.559 1.159", "C -0.303 -3.433 1.484", "C 0.282 -2.166 1.565", "O 1.586 0.175 0.105", "Si 3.231 0.574 0.057", "F -0.823 1.351 2.497", "O -0.162 0.351 -3.670", "O 0.769 -1.332 -1.730", "O 0.768 2.294 -1.998", "O -2.218 3.408 0.458", "H 1.435 1.482 3.185", "H 0.246 0.264 -4.547", "H -2.459 -0.263 0.842", "H -3.486 -2.508 0.670", "H -2.114 -4.550 1.086", "H 0.302 -4.325 1.670", "H 1.346 -2.085 1.801", "H 3.387 2.032 0.221", "H 3.971 -0.173 1.093", "H 3.675 0.151 -1.290", "H 1.230 -0.446 -0.662", "H -1.119 0.367 -3.832", "H 0.204 1.998 -0.718", "H -1.037 2.445 0.383", "H 0.046 -1.882 -1.389", "H 0.379 -0.793 -2.462", "H 0.479 3.167 -2.305", "H 0.428 1.646 -2.666", "H -3.063 2.931 0.419", "H -2.243 3.890 1.301"], "saddle 3": ["O 2.414 0.805 1.791", "Si 0.859 0.726 1.217", "O 0.262 2.011 0.278", "C -0.149 -0.837 1.180", "C -1.550 -0.751 1.305", "C -2.350 -1.898 1.256", "C -1.758 -3.157 1.101", "C -0.367 -3.261 0.997", "C 0.428 -2.111 1.028", "O 1.783 0.176 -0.431", "Si 3.370 0.600 -0.836", "F 0.173 1.369 2.619", "O -0.532 1.833 -1.987", "O 0.686 -1.349 -2.167", "O -1.253 3.853 1.368", "O -1.897 -0.442 -1.937", "H 2.509 1.190 2.675", "H 0.200 1.699 -2.613", "H -2.028 0.223 1.437", "H -3.436 -1.809 1.345", "H -2.380 -4.055 1.067", "H 0.101 -4.243 0.883", "H 1.511 -2.211 0.928", "H 3.567 2.040 -0.586", "H 4.346 -0.224 -0.096", "H 3.472 0.311 -2.286", "H 1.298 -0.421 -1.117", "H -1.095 1.004 -2.023", "H -1.999 3.477 1.863", "H -0.318 2.699 0.735", "H -0.277 -1.140 -2.179", "H 1.006 -1.132 -3.056", "H -0.091 1.913 -0.881", "H -1.664 4.405 0.683", "H -2.190 -0.680 -1.040", "H -2.650 -0.616 -2.524"], "intermediate 3": ["O 2.904 1.711 0.885", "Si 1.465 1.569 0.070", "O 0.169 2.568 0.484", "C 1.060 0.060 -0.946", "C 0.303 0.207 -2.126", "C -0.002 -0.894 -2.931", "C 0.458 -2.168 -2.577", "C 1.216 -2.333 -1.411", "C 1.507 -1.229 -0.602", "O 0.983 0.567 1.725", "Si 1.840 0.594 3.186", "F 1.936 2.558 -1.218", "O -2.097 -1.934 -0.428", "O -3.063 0.547 -1.171", "O -2.185 1.602 0.960", "O -1.313 -0.691 1.831", "H 3.568 2.280 0.469", "H -1.279 2.031 0.774", "H -0.059 1.195 -2.423", "H -0.598 -0.759 -3.837", "H 0.229 -3.030 -3.209", "H 1.580 -3.324 -1.130", "H 2.093 -1.379 0.307", "H 2.046 1.987 3.624", "H 3.113 -0.140 3.057", "H 0.949 -0.111 4.138", "H 0.128 0.036 1.727", "H -2.749 -0.379 -1.029", "H -2.703 -2.691 -0.387", "H -1.352 -2.227 -0.983", "H -2.555 1.255 0.049", "H -2.598 0.857 -1.964", "H 0.081 3.344 -0.093", "H -1.963 0.754 1.461", "H -1.534 -1.165 2.648", "H -1.579 -1.270 1.068"], "saddle 4": ["O 2.939 1.673 0.814", "Si 1.565 1.648 -0.088", "O 0.278 2.567 0.447", "C 1.109 0.104 -1.000", "C 0.234 0.209 -2.098", "C -0.099 -0.913 -2.862", "C 0.446 -2.162 -2.542", "C 1.320 -2.282 -1.454", "C 1.646 -1.159 -0.689", "O 0.988 0.440 1.815", "Si 1.783 0.608 3.272", "F 2.035 2.634 -1.333", "O -2.197 -1.962 -0.457", "O -3.083 0.561 -1.177", "O -2.085 1.560 0.927", "O -1.414 -0.764 1.836", "H 3.653 2.246 0.493", "H -1.180 1.975 0.739", "H -0.198 1.178 -2.366", "H -0.784 -0.814 -3.707", "H 0.192 -3.041 -3.141", "H 1.749 -3.256 -1.202", "H 2.327 -1.268 0.157", "H 1.944 2.040 3.606", "H 3.103 -0.059 3.228", "H 0.939 -0.047 4.303", "H 0.142 -0.076 1.808", "H -2.812 -0.379 -1.042", "H -2.803 -2.720 -0.446", "H -1.445 -2.238 -1.010", "H -2.490 1.243 0.022", "H -2.633 0.842 -1.990", "H 0.173 3.425 0.003", "H -1.891 0.692 1.418", "H -1.757 -1.174 2.645", "H -1.693 -1.332 1.072"], "the products' complex": ["O -1.211 1.604 -1.558", "Si 0.361 1.945 -1.402", "O 0.526 3.026 -0.165", "C 1.423 0.458 -1.168", "C 1.147 -0.728 -1.879", "C 1.914 -1.878 -1.672", "C 2.969 -1.859 -0.751", "C 3.258 -0.688 -0.042", "C 2.490 0.461 -0.249", "O -2.199 -0.576 -0.301", "Si -3.187 -1.588 -1.191", "F 0.774 2.738 -2.748", "O -2.887 1.412 1.498", "O -0.194 -1.728 1.034", "O 0.749 0.183 2.761", "O -0.575 2.253 2.146", "H -1.578 0.806 -1.098", "H -0.012 1.414 2.405", "H 0.319 -0.762 -2.592", "H 1.686 -2.792 -2.227", "H 3.566 -2.760 -0.586", "H 4.081 -0.672 0.677", "H 2.721 1.365 0.321", "H -4.181 -0.708 -1.841", "H -2.389 -2.312 -2.209", "H -3.857 -2.565 -0.300", "H -1.526 1.918 1.902", "H -2.749 0.655 0.881", "H -1.445 -1.002 0.198", "H -3.378 1.052 2.253", "H 0.482 -2.006 0.391", "H -0.460 -2.542 1.493", "H 1.694 0.311 2.584", "H 0.463 -0.534 2.142", "H -0.168 2.622 1.310", "H 1.375 3.475 -0.016"], "saddle 5": ["O 0.401 2.732 -0.530", "Si 0.057 1.161 -0.899", "O -0.825 0.798 -2.267", "C 0.025 -0.121 0.443", "C 0.929 -0.033 1.517", "C 0.962 -1.018 2.512", "C 0.094 -2.114 2.440", "C -0.804 -2.220 1.372", "C -0.837 -1.230 0.384", "O 1.594 0.808 -1.578", "Si 2.884 1.785 -1.950", "F -1.898 1.744 -0.198", "O -0.363 -1.637 -3.403", "O 1.792 -1.697 -2.205", "O -1.674 0.651 3.693", "O -3.147 0.839 1.611", "H -0.335 3.223 -0.136", "H -1.776 0.955 -2.155", "H 1.620 0.812 1.585", "H 1.670 -0.932 3.340", "H 0.120 -2.885 3.214", "H -1.481 -3.075 1.309", "H -1.547 -1.326 -0.441", "H 2.480 2.868 -2.877", "H 3.473 2.370 -0.723", "H 3.884 0.914 -2.610", "H -0.824 0.247 3.440", "H 0.873 -1.779 -2.770", "H -0.263 -1.579 -4.367", "H -0.632 -0.730 -3.099", "H -2.558 1.233 0.780", "H 1.799 -0.725 -1.890", "H -1.443 1.525 4.048", "H 1.722 -2.262 -1.414", "H -3.427 -0.064 1.380", "H -2.547 0.763 2.445"], "intermediate 4": ["O 1.872 1.196 2.163", "Si 0.417 0.794 1.433", "O -0.462 1.891 0.417", "C -0.369 -0.900 1.625", "C 0.360 -2.081 1.383", "C -0.234 -3.342 1.506", "C -1.586 -3.448 1.852", "C -2.331 -2.289 2.090", "C -1.723 -1.033 1.989", "O 1.341 0.333 -0.031", "Si 2.954 0.490 -0.356", "F -0.457 1.470 2.773", "O 0.602 1.218 -3.630", "O -0.078 -0.646 -1.875", "O 0.367 2.932 -1.667", "O -2.351 0.252 -1.112", "H 1.784 1.574 3.049", "H 0.028 1.386 -4.397", "H 1.411 -2.021 1.092", "H 0.357 -4.243 1.323", "H -2.056 -4.432 1.937", "H -3.388 -2.363 2.361", "H -2.320 -0.140 2.191", "H 3.414 1.896 -0.269", "H 3.788 -0.362 0.525", "H 3.131 0.027 -1.757", "H 0.523 -0.289 -1.094", "H 1.506 1.159 -3.982", "H 0.002 2.451 -0.774", "H -1.041 2.498 0.904", "H -1.038 -0.384 -1.614", "H 0.157 -0.060 -2.653", "H -0.260 3.631 -1.924", "H 0.441 2.280 -2.440", "H -2.813 -0.363 -0.519", "H -1.948 0.916 -0.517"], "saddle 6": ["O 1.879 1.176 2.070", "Si 0.378 0.794 1.448", "O -0.487 1.873 0.428", "C -0.383 -0.906 1.633", "C 0.357 -2.083 1.410", "C -0.232 -3.345 1.538", "C -1.586 -3.456 1.872", "C -2.341 -2.299 2.093", "C -1.740 -1.041 1.986", "O 1.302 0.301 -0.086", "Si 2.942 0.457 -0.386", "F -0.429 1.466 2.805", "O 0.642 1.286 -3.630", "O -0.033 -0.671 -1.854", "O 0.343 2.947 -1.677", "O -2.402 0.267 -1.116", "H 1.871 1.569 2.955", "H 0.083 1.470 -4.403", "H 1.411 -2.020 1.131", "H 0.366 -4.245 1.369", "H -2.051 -4.441 1.962", "H -3.400 -2.377 2.355", "H -2.344 -0.150 2.173", "H 3.377 1.868 -0.305", "H 3.742 -0.396 0.518", "H 3.111 -0.022 -1.780", "H 0.642 -0.198 -0.950", "H 1.554 1.259 -3.964", "H -0.012 2.464 -0.809", "H -1.068 2.484 0.909", "H -0.981 -0.438 -1.624", "H 0.182 -0.102 -2.634", "H -0.300 3.632 -1.934", "H 0.444 2.294 -2.459", "H -2.875 -0.329 -0.514", "H -1.960 0.911 -0.528"]}, "run_times": ["search by a learned potential (OrbMol-v2) plus a model of solvation (36 atoms): 1,112 s on 32 vCPUs (AMD EPYC).", "convergence of saddles, with the descents to their ends, by B3LYP-D4 in C-PCM water, in PySCF, 8 runs (36 atoms): 579 to 1,704 s each on 16 vCPUs (AMD EPYC, Intel Xeon).", "relaxation of the lowest candidates by B3LYP-D4 in C-PCM water, in PySCF, 7 runs (36 atoms): 112 to 914 s each on 16 vCPUs (AMD EPYC, Intel Xeon).", "vibrations by B3LYP-D4 in C-PCM water, in PySCF, 12 runs (36 atoms): 1,248 to 1,559 s each on 32 vCPUs (AMD EPYC, Intel Xeon).", "def2-TZVPD single points in PySCF, in four functionals in SMD water, and in ωB97M-V also in C-PCM and a vacuum, 13 runs (36 atoms): 1,118 to 1,528 s each on 8 vCPUs (AMD EPYC, Intel Xeon).", "search by a learned potential (OrbMol-v2) plus a model of solvation, 3 runs (15 to 21 atoms): 162 to 392 s each on 16 vCPUs (AMD EPYC).", "relaxation of the lowest candidates by B3LYP-D4 in C-PCM water, in PySCF (21 atoms): 355 s on 8 vCPUs (AMD EPYC).", "vibrations by B3LYP-D4 in C-PCM water, in PySCF, 2 runs (17 to 21 atoms): 210 to 444 s each on 16 vCPUs (AMD EPYC).", "relaxation of the lowest candidates by B3LYP-D4 in C-PCM water, in PySCF, 4 runs (2 to 17 atoms): 12 to 779 s each on 4 vCPUs (AMD EPYC, Intel Xeon).", "vibrations by B3LYP-D4 in C-PCM water, in PySCF, 3 runs (2 to 15 atoms): 7 to 311 s each on 4 vCPUs (AMD EPYC).", "search by a learned potential (OrbMol-v2) plus a model of solvation, 2 runs (2 to 6 atoms): 11 to 18 s each on 4 vCPUs (AMD EPYC).", "def2-TZVPD single points in PySCF, in four functionals in SMD water, and in ωB97M-V also in C-PCM and a vacuum, 5 runs (2 to 21 atoms): 11 to 406 s each on 4 vCPUs (AMD EPYC)."]}